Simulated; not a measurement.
{"formula": "In5Ga4", "space_group": "C2/m", "property": "relaxed structure and formation energy", "method": {"name": "r²SCAN", "program": "dft", "known_error": "On alloys and other crystals with few anions or none in our tests, it missed measured formation enthalpies by 0.05 eV per atom and volumes by 1.5% on average. Its competing phases and elements may have used any of our builds. Put on one zero, their energies agreed within 0.13 meV per atom in nine of ten, but about one magnetic run in fifty ended in another state."}, "notes": ["The hull is built from a list of measured and predicted phases of these elements, in the same method. Most of those were relaxed by a learned potential and then loosely by DFT, which in a few left the potential's cell as it was.", "The states at the Fermi level are averaged over about 0.1 eV.", "A label such as In1 counts that element's sites, in the structure's order.", "The formation energy is relative to tetragonal In and α-Ga.", "Our list of phases has no other structure of this formula, so none was compared."], "values": {"formation_energy_eV_per_atom": 0.06, "energy_above_hull_meV_per_atom": 71, "cohesive_energy_eV_per_atom": 2.53, "band_gap_eV": 0.0, "states_at_fermi_level_per_eV_per_atom": 0.39, "unenhanced_sommerfeld_coefficient_mJ_per_K2_per_mol_of_atoms": 0.91, "density_g_per_cm3": 6.76, "volume_Å3_per_atom": 23.28, "magnetic_order": "none", "dimensions_of_bonding": 3, "is_polar": false, "nearest_neighbours_Å": {"Ga–Ga": 2.61, "In–Ga": 2.88}, "neighbours": {"In1": "4 Ga at 2.99 Å and 6 In (2 at 3.25 and 4 at 3.36 Å)", "In2": "5 Ga (1 at 2.88 and 4 at 2.94 Å) and 3 In (1 at 3.25 and 2 at 3.32 Å)", "In3": "5 Ga (1 at 2.89, 2 at 2.93 and 2 at 3.09 Å) and 4 In (2 at 3.36 and 2 at 3.66 Å)", "Ga1": "2 Ga at 2.61 and 2.71 Å and 5 In (1 at 2.88, 2 at 2.93 and 2 at 2.94 Å)", "Ga2": "1 Ga at 2.71 Å and 7 In at 2.89 to 3.09 Å"}, "lowest_mixture_of_other_formulas": [{"formula": "In", "space_group": "Cmce", "share_of_atoms": 0.556, "formation_energy_eV_per_atom": -0.019, "lies_below_the_elements_reference": true, "structure_is_by_analogy": true}, {"formula": "Ga", "share_of_atoms": 0.444}], "energy_above_that_mixture_meV_per_atom": 71}, "structure": {"cell": {"a": 11.94, "b": 4.256, "c": 9.638, "beta": 121.17}, "sites": [["In", "2a", 0, 0, 0], ["In", "4i", 0.1285, 0, 0.3907], ["In", "4i", 0.2453, 0, 0.8426], ["Ga", "4i", 0.3738, 0, 0.3997], ["Ga", "4i", 0.4511, 0, 0.1808]], "relaxed_in": "r²SCAN", "before_relaxation": {"source": "a calculated one from the Alexandria database", "space_group": "C2/m", "cell": {"a": 11.22, "b": 4.445, "c": 9.752, "beta": 116.93}, "sites": [["In", "2a", 0, 0, 0], ["In", "4i", 0.1169, 0, 0.4066], ["In", "4i", 0.2468, 0, 0.8465], ["Ga", "4i", 0.371, 0, 0.3845], ["Ga", "4i", 0.4688, 0, 0.1782]]}}, "notes_on_the_results": {"notes": ["DFT reaches this structure both by itself and after a learned potential has taken the relaxation's first steps. No distortion of lower symmetry was looked for, except any that an order of spins or orbitals brings, so the crystal may be unstable against one.", "No moments survive from a start with parallel spins."]}, "run_times": {"relaxation_and_ground_state": ["The learned potential PET-MAD, first guess at the structure, which DFT may not use (9 atoms): 15 s on 4 vCPUs (AMD EPYC).", "r²SCAN single point, 3 runs (9 atoms): from 10 s (180 k-points, light settings) to 12 s (50 k-points, spin-polarised) on 4 vCPUs (AMD EPYC), summing to 33 s.", "r²SCAN single point, 2 runs (9 atoms): 8 s (432 k-points) and 8 s (180 k-points, spin-polarised, light settings) on 16 vCPUs (AMD EPYC).", "r²SCAN relaxation, 6 runs (9 atoms): from 8 s (72 k-points, 8 steps) to 18 s (432 k-points, 5 steps) on 16 vCPUs (AMD EPYC), summing to 68 s.", "r²SCAN single point with band energies (9 atoms, 240 k-points, bands at 315 k-points): 15 s on 16 vCPUs (AMD EPYC).", "Together these used 30 vCPU-minutes."]}}